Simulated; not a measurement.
{"formula": "MnNb3O6", "space_group": "C2/m", "property": "surface energy and band edges", "of": {"face": "(1 0 -1)", "termination": "4 O, with half a plane of Mn at 0.16 Å and Nb at 0.51 Å beneath it as cut"}, "method": {"name": "r²SCAN on a slab", "program": "dft", "known_error": "Magnets with a gap are untested, and on ten faces of other crystals ionisation energies were on average 0.8 eV too low in r²SCAN and 0.4 eV off in HSE06, and up to 1.7 and 1.1 too low."}, "notes": ["Those differ slightly, which adds to the error of any difference between the runs, and can by itself fail a check.", "The slab was started in the crystal's magnetic order, and no other was tried at the face.", "The band edges given are the crystal's own.", "The surface stress is rough: in our test on one face of a metal, it went from 0.8 to 1.9 N/m with the mesh and the thickness.", "The moments are sizes, for each element's outermost atoms, however deep those lie. Each is within a sphere whose radius is about 0.4 of its atom's shortest bond, so a change in that bond at the face changes the value by that alone.", "The cut isn't flat, but goes round some atoms.", "The cut breaks 11.1 Nb–O (2.11 to 2.15 Å) and 5.5 Mn–O (2.23 Å) bonds per nm², for the two new faces together.", "The slab's atoms weren't shaken in DFT, so any distortion that orders the orbitals at the face may have been missed. In our tests with a U on six faces whose ions have a choice of orbitals, shaking lowered two surface energies, by 12 and 23%.", "The slab is bare and stoichiometric. A learned potential (PET-OMat) chose its cut and starting positions, from which r²SCAN relaxed it, with its middle held. A reconstruction may have been missed.", "The remaining notes are on the crystal's structure and ground state.", "r²SCAN can choose the wrong magnetic order, or give one to a crystal that really has none."], "caution": "Some of these results are doubtful; see the notes after them.", "structure": {"cell": {"a": 9.658, "b": 10.143, "c": 6.545, "beta": 132.62}, "sites": [["Mn", "4i", 0.0276, 0, 0.2765], ["Nb", "4i", 0.4994, 0, 0.1971], ["Nb", "8j", 0.2217, 0.2761, 0.2192], ["O", "4g", 0, 0.1493, 0], ["O", "4h", 0, 0.1453, 0.5], ["O", "8j", 0.1899, 0.3633, 0.9121], ["O", "8j", 0.199, 0.3665, 0.4739]], "relaxed_in": "r²SCAN", "starting_structure": "a measured one from the Crystallography Open Database", "slab": {"atoms": 240, "thickness_A": 19.6, "surface_cell": {"a": 10.14, "b": 14.21, "gamma": 90.0}}}, "values": {"surface_energy_J_per_m2": 0.97, "ionisation_energy_eV": 3.84, "electron_affinity_eV": 3.72, "work_function_eV": 3.78, "gap_at_face_eV": 0.0, "tensile_surface_stress_averaged_over_directions_N_per_m": 0.6, "outer_atoms_move_out_from_slab_middle_A": {"O": -0.11}, "moment_within_spheres_of_topmost_atoms_μB": {"Mn": 4.09}, "their_moment_within_spheres_in_the_crystal_μB": {"Mn": 4.26}}, "ground_state": {"method": "r²SCAN", "program": "dft", "energy_above_hull_meV_per_atom": 28, "magnetic_order": "antiferromagnetic"}, "notes_on_the_results": {"notes": ["The slab has no gap. That may be because its faces have states of their own, but also because its d or f electrons have filled other orbitals than in the crystal, so all its values are doubtful.", "HSE06 wasn't run on this slab, and so gives no band edges, but it gives the crystal a gap of 0.46 eV.", "In r²SCAN+U (U = 1.7 eV on Mn) the crystal has a gap of 0.10 eV. Here it's relaxed and cut without the U, which our slabs keep only for closed shells, or for magnets with a clear gap. The slab's d or f electrons may still have settled in other orbitals than the crystal's, which isn't checked directly.", "The remaining notes are on the crystal's structure and ground state.", "The crystal's relaxation began in space group Immm with 20 atoms in the primitive cell, and didn't keep that symmetry.", "Without a U, the gap in r²SCAN of a compound with moments on an open d shell can be several times too narrow."]}, "run_times": {"this_property": ["The learned potential PET-OMat, first guess at the structure, which DFT may not use (40 atoms): 11 s on 4 vCPUs (Intel Xeon).", "The learned potential PET-OMat, screening and relaxations of candidate slabs, 6 runs: from 8 s (at most 96 atoms) to 10 min (at most 200 atoms, 8 faces) on 16 vCPUs, summing to 23 min.", "r²SCAN relaxation in a fixed cell, 6 runs (spin-polarised, cell with vacuum): from 87 s (80 atoms, 8 k-points, 8 steps) to 5.2 min (120 atoms, 9 k-points, 7 steps) on 16 vCPUs, summing to 20 min.", "r²SCAN relaxation in a fixed cell, 2 runs (spin-polarised, cell with vacuum): 19 min (200 atoms, 16 k-points, 10 steps) and 20 min (240 atoms, 12 k-points, 7 steps) on 32 vCPUs (Intel Xeon).", "r²SCAN single point, 8 runs (spin-polarised): from 22 s (80 atoms, 6 k-points, cell with vacuum) to 15 min (160 atoms, 24 k-points, cell with vacuum) on 16 vCPUs, summing to 46 min.", "r²SCAN single point, 2 runs (spin-polarised, cell with vacuum): 13 min (200 atoms, 36 k-points) and 21 min (240 atoms, 24 k-points) on 32 vCPUs (Intel Xeon).", "r²SCAN single point with band energies, 3 runs (spin-polarised): from 8 s (40 atoms, 18 k-points, bands at 1 k-point) to 12 min (120 atoms, 12 k-points, bands at 17 k-points, cell with vacuum) on 16 vCPUs, summing to 12 min.", "HSE06 single point with band energies, 2 runs (40 atoms, 18 k-points, bands at 5 k-points, spin-polarised): 75 s to 4.2 min each on 32 vCPUs (Intel Xeon).", "PBEsol+U single point (40 atoms, 9 k-points, spin-polarised): 16 s on 4 vCPUs (Intel Xeon 6975P-C).", "PBEsol+U search for the lowest filling of the orbitals (40 atoms, 9 k-points, spin-polarised, light settings): 16 min on 4 vCPUs (AMD EPYC).", "PBEsol+U single point (40 atoms, 9 k-points, spin-polarised): 48 s on 4 vCPUs (Intel Xeon 6975P-C).", "HSE06 single point with band energies (40 atoms, 18 k-points, bands at 5 k-points, spin-polarised): 79 s on 32 vCPUs (AMD EPYC).", "HSE06 single point (80 atoms, 6 k-points, spin-polarised, cell with vacuum): 7.2 min on 16 vCPUs (AMD EPYC).", "Together these used 72 vCPU-hours.", "These runs were for 3 cuts of its faces together."]}}